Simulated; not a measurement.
{"material": "amorphous Mo₇₀Ge₃₀", "nominal_atomic_percent": {"Ge": 30.0, "Mo": 70.0}, "how_its_cells_were_made": "The learned potential PET-MAD-S 1.6 cooled 6 melts of about 100 atoms (starting temperature 1900 to 2100 K) at 15 to 17 K/ps, with its pressure corrected to DFT's, to 45% of their starting temperature, and then to 300 K in a few ps. VASP, in r²SCAN at one k-point, without spin, then relaxed each glass's atoms and volume at 0 K. So fast a quench leaves more disorder than a real glass has, and the composition may really crystallise or unmix.", "cell": "Number 1 of 5. One cell's values scatter about the glass's.", "atoms_in_the_cell": {"Ge": 30, "Mo": 70}, "structure": {"method": "A learned potential's quench, relaxed in r²SCAN by VASP.", "cubic_cell_side_angstrom": 11.648, "positions_angstrom": {"Ge": [[7.34, 2.63, 1.64], [6.13, 0.45, 6.04], [3.84, 3.42, 0.29], [7.51, 9.27, 0.75], [8.31, 3.24, 9.42], [10.3, 0.15, 2.77], [2.12, 1.24, 6.31], [7.57, 9.48, 5.57], [2.56, 10.99, 11.46], [1.07, 4.63, 0.18], [4.7, 2.84, 8.88], [5.69, 1.05, 0.71], [5.05, 10.7, 9.75], [2.74, 11.28, 3.8], [10.19, 5.65, 10.51], [1.8, 6.01, 4.49], [10.05, 6.7, 6.34], [3.63, 7.74, 10.37], [10.03, 1.98, 4.92], [7.33, 4.54, 5.9], [4.21, 9.37, 2.8], [4.55, 2.65, 3.69], [11.06, 1.87, 9.07], [6.36, 6.75, 3.04], [3.51, 5.1, 7.16], [0.54, 9.58, 8.13], [10.27, 5.15, 2.2], [5.63, 7.64, 5.76], [8.52, 8.94, 8.79], [0.7, 2.22, 1.69]], "Mo": [[0.9, 10.98, 1.83], [0.77, 1.31, 4.15], [5.02, 5.15, 4.74], [8.34, 11.28, 7.39], [9.73, 4.52, 4.98], [7.06, 2.34, 4.29], [5.1, 10.33, 0.64], [0.37, 4.55, 9.15], [2.26, 2.89, 8.24], [10.73, 7.47, 8.65], [4.1, 0.38, 7.74], [9.25, 9.38, 3.36], [7.66, 7.08, 7.31], [5.05, 6.87, 8.3], [11.07, 0.27, 6.79], [7.81, 4.69, 3.24], [5.39, 0.18, 3.36], [11.52, 10.17, 4.4], [6.29, 3.18, 10.95], [8.43, 0.09, 4.67], [6.3, 4.59, 8.17], [5.52, 4.68, 1.86], [3.78, 6.75, 3.07], [1.84, 8.65, 3.6], [6.29, 8.33, 10.1], [1.9, 7.03, 8.51], [9.9, 10.49, 0.57], [3.17, 1.19, 1.77], [1.04, 6.36, 2.1], [11.61, 0.5, 11.34], [5.44, 5.62, 10.91], [3.24, 9.38, 8.14], [10.08, 9.38, 6.39], [8.89, 1.34, 11.12], [3.95, 1.24, 10.56], [7.67, 10.9, 10.36], [1.61, 0.17, 8.91], [1.66, 2.4, 10.69], [8.31, 4.65, 0.36], [0.69, 8.0, 6.1], [10.93, 7.12, 3.97], [9.75, 2.62, 2.4], [7.75, 6.11, 9.83], [3.22, 5.99, 0.69], [5.34, 7.6, 0.93], [8.11, 7.08, 4.73], [2.98, 5.02, 9.79], [6.13, 9.78, 7.67], [10.22, 10.82, 9.33], [0.61, 5.32, 6.67], [3.17, 7.55, 6.09], [7.76, 0.0, 1.89], [0.59, 9.49, 10.75], [8.3, 2.23, 6.85], [2.55, 8.62, 0.96], [2.67, 3.92, 2.65], [0.78, 7.01, 10.94], [11.34, 8.51, 1.57], [9.5, 8.11, 11.14], [11.58, 2.89, 6.69], [6.72, 1.16, 8.76], [10.57, 3.17, 11.5], [2.02, 10.39, 6.12], [4.59, 10.02, 5.39], [0.27, 3.94, 3.88], [6.69, 9.32, 3.17], [2.55, 3.54, 5.32], [8.72, 7.24, 1.86], [9.59, 4.75, 7.9], [4.95, 2.71, 6.35]]}}, "density": {"method": "The volume that VASP's r²SCAN gave after the learned potential's quench.", "known_error": "Against 31 measured amorphous metals it was 3% high on average, and its root-mean-square error in a change was 9%.", "g_per_cm3": 9.35}, "resistivity": {"method": "Calculated by the Kubo–Greenwood formula, in r²SCAN without spin, by our plane-wave PAW DFT code, at 500 eV on a shifted 3×3×3 mesh. The formula's delta function is broadened to a half-width of 0.1 eV at 1/e of its height. The conductivity is averaged over the axes. The structure is VASP's relaxed one, with no thermal motion, so the temperature enters only by the Fermi function. Spin–orbit coupling, localisation beyond the cell, and a real sample's impurities, voids and surfaces are left out.", "known_error": "It narrowly missed our bar on 93 measured amorphous metals with under 40% of Mn, Fe and Co. It was about 10% low on average, and the root-mean-square error of the logarithm was 26% (32% among films), against 53% for one constant. By a split made afterwards, the 71 that are based on transition metals give 21% against 28%, with 83% of clearly different pairs in the right order, where our bar is 85%. All ten that measure over 300 µΩ cm came out at 0.4 to 0.7 of that. Only one of the 93 held nitrogen, and none was a boride or phosphide of an early transition metal.", "at_300_k_microohm_cm": 155.0, "at_other_broadenings_microohm_cm": {"0.05 eV": 169.0, "0.2 eV": 152.0, "0.4 eV": 144.0}, "notes_on_the_results": {"cautions": ["Among the checked alloys that were calculated at 100 to 200 µΩ cm, one constant did as well as this method (22%), so a small difference from another such alloy may not be real."]}}, "density_of_states": {"method": "Our sums over the same levels, in r²SCAN without spin, by our plane-wave PAW DFT code, each broadened by exp(−x²/s²) with s = 0.15 eV, and counting both spins.", "known_error": "It wasn't checked against measurements. A measured Sommerfeld coefficient is larger than the bare one, by the electrons' coupling to vibrations and spins.", "at_the_fermi_level_per_ev_and_atom": 0.63}, "run_times": ["r²SCAN ground state and Kubo–Greenwood sums in our DFT code (100 atoms): 304 s on 16 vCPUs (AMD EPYC)."]}